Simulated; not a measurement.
{"formula": "Ag3SbSe4", "space_group": "Pmn2_1", "property": "point defect", "of": {"defect": "Se vacancy", "site_is_one_of": [["Se", "2a", 0, 0.0964, 0.5783], ["Se", "2a", 0, 0.8192, 0.0285], ["Se", "4b", 0.2454, 0.6238, 0.5025]]}, "method": {"name": "HSE06 supercell at one k-point, with the atoms held where r²SCAN+rVV10 left them after a search in PBEsol, and corrected for its size", "program": "VASP 6.6.1, with our DFT code for the band gap and the permittivities, and pydefect 0.10.1 for the correction", "known_error": "Seven anion vacancies' levels were 0.5 eV from measured ones on average."}, "notes": ["Charges from +2 to 0 were calculated, in a supercell of 48 atoms whose images lie 10.2 Å apart. There, at one mean-value k-point, away from Γ, VASP relaxed eight defect structures with PBEsol, and then, with r²SCAN+rVV10, the best at each charge that the defect held. A relaxation stops, often at its first step in the second functional, once it is predicted to gain under 4 meV more in the first or 8 meV in the second, and that gain is counted. One that runs out of steps may have up to 50 meV left. The size correction (after Kumagai and Oba) uses a static permittivity of 11.6 to 12.3 by axis, from our DFT code's perturbation theory with r²SCAN. That functional gives this crystal a direct gap of only 0.37 eV, so the permittivity is a rough one, from a coarse k-mesh that avoids the points of high symmetry.", "VASP then ran HSE06 on one of the defect's structures and on the perfect cell, with the atoms held. Those are the states that were stable in r²SCAN or might become so, and the hybrid hasn't tested any other charge. The valence-band top is the perfect cell's highest level, moved by r²SCAN's step from its k-point to the true top, and the gap of 0.9 eV is HSE06's by our DFT code. These values leave out spin–orbit coupling, which hardly changes the ground state's gap.", "Only the nearest neighbours are listed, so longer bonds may be left out.", "The remaining notes are on the crystal's structure and ground state.", "r²SCAN+rVV10 puts Cu's and Ag's filled d levels too high, so such a compound's gap is typically 0.6 to 1.1 eV too narrow, and can close."], "caution": "Some of these results are doubtful; see the notes after them.", "values": {"host_band_gap_eV": 0.88, "stable_charges": [0], "further_charges_may_be_stable": true, "transition_levels": []}, "structure": {"cell": {"a": 8.137, "b": 7.531, "c": 6.805}, "sites": [["Ag", "2a", 0, 0.1641, 0], ["Ag", "4b", 0.203, 0.2804, 0.3669], ["Sb", "2a", 0, 0.8039, 0.3981], ["Se", "2a", 0, 0.0964, 0.5783], ["Se", "2a", 0, 0.8192, 0.0285], ["Se", "4b", 0.2454, 0.6238, 0.5025]], "relaxed_in": "r²SCAN+rVV10", "starting_structure": "a guess, made by putting other elements into another crystal's structure, and relaxing or resizing it with learned potentials"}, "ground_state": {"method": "r²SCAN+rVV10", "program": "our DFT code", "energy_above_hull_meV_per_atom": 46, "magnetic_order": "none"}, "notes_on_the_results": {"notes": ["From another starting structure this defect rearranged the whole cell, so a lower form exists, its energies are upper limits, and its levels may be wrong.", "The defect is neutral at every Fermi level, with no level found in the gap. No positive state was found to be stable in the gap. No negative state was found to be stable in the gap.", "Counting from the valence-band top, the study from r²SCAN+rVV10's energies, in the same gap, has no level in the gap.", "At a charge of 0, one Ag atom nearby moves 1.2 Å away from the site, and then has 3 Se at 2.53 to 2.70 Å and 1 Ag at 3.04 Å, while one other Ag atom moves 1.2 Å away from the site.", "At a charge of 0 at least one starting structure didn't settle, or rearranged the whole cell, and is left out. It didn't settle on every site, so a lower one may have been missed. No run was made at a negative charge, since the search stops where PBEsol shows no level of the defect's own for more electrons, so such a state isn't ruled out.", "The remaining notes are on the crystal's structure and ground state.", "The crystal's relaxation moved far from the starting structure.", "The ground state's band edges weren't searched for again with spin–orbit coupling, so its gap with that may be too wide."]}, "run_times": {"this_property": ["Our DFT code, r²SCAN single point, 2 runs (16 atoms): 21 s (24 k-points) and 41 s (96 k-points) on 4 vCPUs (AMD EPYC).", "Our DFT code, r²SCAN single point with band energies (16 atoms, 54 k-points, bands at 63 k-points): 28 s on 16 vCPUs (AMD EPYC).", "Our DFT code, r²SCAN single point with band energies, 2 runs (16 atoms, 54 k-points): 34 s (bands at 9 k-points) and 35 s (bands at 7 k-points) on 4 vCPUs (AMD EPYC).", "Our DFT code, HSE06 single point with band energies (16 atoms, 36 k-points, bands at 2 k-points): 5.0 min on 16 vCPUs (AMD EPYC).", "Our DFT code, HSE06 single point (16 atoms, 36 k-points): 5.2 min on 16 vCPUs (AMD EPYC).", "Our DFT code, r²SCAN single point with band energies (16 atoms, 54 k-points, bands at 4 k-points): 24 s on 4 vCPUs (AMD EPYC).", "Our DFT code, r²SCAN DFPT permittivity and Born charges with their ground state (16 atoms, 24 k-points): 6.6 min on 16 vCPUs (AMD EPYC).", "Our DFT code, r²SCAN DFPT Γ-point phonons with their ground state (16 atoms, 24 k-points): 52 min on 16 vCPUs (AMD EPYC).", "pydefect, finite-size charge corrections, 6 runs: 2 to 3 s each on 4 vCPUs (AMD EPYC), summing to 16 s.", "Its runs, timed or not, include those on the perfect crystal, and the semilocal search for the defect's structures."]}}